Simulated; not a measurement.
{"formula": "V5Se8", "space_group": "C2/m", "property": "plasma frequency and Fermi velocity", "method": {"name": "r²SCAN", "program": "The DFT code and BoltzTraP2 26.3.1", "known_error": "In our tests on 28 metals, its plasma frequencies missed the measured ones by 13% in the median and were mostly too high, most of all in the magnets Fe and FeSn, at 1.7 and 2.6 times the measured."}, "notes": ["BoltzTraP2 interpolated the bands from 595 irreducible k-points. The sums over the Fermi surface are at 300 K, without spin–orbit coupling. The plasma frequency is Drude's, unscreened. All electrons are taken to have one mean free path λ, which isn't calculated. Correlations that make electrons heavier are left out.", "These are the figures of the magnetic order that is given, and can change much with that order.", "The remaining notes are on the crystal's structure and ground state.", "r²SCAN can give a metal moments that are too large, or that the real one lacks, and can choose the wrong order.", "r²SCAN's large moments on V made several metals' volumes over 5% too large in our tests."], "caution": "Some of these results are doubtful; see the notes after them.", "structure": {"cell": {"a": 11.834, "b": 7.285, "c": 8.411, "beta": 133.39}, "sites": [["V", "2a", 0, 0, 0], ["V", "4h", 0, 0.2844, 0.5], ["V", "4i", 0.2834, 0, 0.0444], ["Se", "4i", 0.0108, 0, 0.317], ["Se", "4i", 0.4362, 0, 0.6554], ["Se", "8j", 0.2096, 0.2473, 0.1675]], "relaxed_in": "r²SCAN", "starting_structure": "a calculated one from the Materials Project"}, "values": {"plasma_frequency_eV": 0.21, "rms_fermi_velocity_1e5_m_per_s": 1.09, "resistivity_times_mean_free_path_1e-16_ohm_m2": null, "lowest_plasma_frequency_eV": 0.16, "highest_plasma_frequency_eV": 0.26, "resistivity_times_mean_free_path_along_best_axis_1e-16_ohm_m2": null, "resistivity_times_mean_free_path_along_worst_axis_1e-16_ohm_m2": null, "spin_polarisation_of_current_percent": 100}, "ground_state": {"method": "r²SCAN", "program": "dft", "energy_above_hull_meV_per_atom": 0, "magnetic_order": "ferromagnetic"}, "notes_on_the_results": {"notes": ["The plasma frequency is 0.26 eV at 11° from c, 0.20 along b and 0.16 at 11° from the normal to the bc plane, with a root mean square of 0.21.", "The resistivity times λ is 1100 × 10⁻¹⁶ Ω m² at 11° from c, 1400 along b and 2400 at 11° from the normal to the bc plane, with a harmonic mean of 1400. A product of over 999 isn't given as a value, since it is only rough, and the k-mesh's noise can make it far too low.", "The mean plasma frequency is 0.21 eV for the majority spin and 0.00 eV for the minority spin, which add in squares. In these sums the two spins have 0.03 and 0.00 states per eV and atom. With one relaxation time, the current's spin polarisation is 100%, in favour of the majority spin.", "A plasma frequency under 0.2 eV may be mostly the k-mesh's noise.", "In this method it has few carriers, whose number rests on a slight overlap of the bands, so these figures are only rough.", "The remaining notes are on the crystal's structure and ground state.", "The ground state's bands, in r²SCAN, touch or overlap only slightly, and that functional can close a real gap."]}, "run_times": {"this_property": ["r²SCAN single point with band energies, 6 runs (13 atoms, 360 k-points, spin-polarised): from 37 s (bands at 88 k-points) to 63 s (bands at 297 k-points) on 16 vCPUs (AMD EPYC), summing to 5.1 min.", "BoltzTraP2, band interpolation and Boltzmann transport, 3 runs (13 atoms, 10 bands): from 4 s (88 irreducible k-points) to 5 s (595 irreducible k-points) on 4 vCPUs (AMD EPYC), summing to 14 s.", "Together these used 83 vCPU-minutes."]}}